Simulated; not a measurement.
{"formula": "Tl2InGaBr4", "space_group": "P2/m", "property": "electric field gradients and quadrupole couplings", "method": {"name": "r²SCAN+rVV10", "program": "dft", "known_error": "In our tests on 74 crystals, 83 quadrupole couplings of various elements lay typically 10% from the measured ones, and within 25% four times in five, though small ones can be far off."}, "notes": ["The gradients are for atoms at rest. Vzz is the tensor's principal value of largest size. A coupling is the size of eQVzz/h, for the isotope's tabulated quadrupole moment Q (Stone, IAEA, INDC(NDS)-0833, 2021). A site's number counts its element's sites in the structure's order.", "Spin–orbit coupling is left out, which can move the gradients at and beside Tl and In. In our tests it moved some heavy elements' by next to nothing, and Bi's in Bi₂Se₃ by over half.", "We haven't compared a gradient at Tl1 and Tl2 with measurement, so the known error doesn't cover it.", "The remaining notes are on the crystal's structure and ground state.", "Without spin–orbit coupling, the gap in r²SCAN+rVV10 of a halide of Tl or Pb is typically about 10% too narrow.", "With spin–orbit coupling a gap in r²SCAN+rVV10 is usually too narrow, so it needn't be nearer the real one than the gap without."], "caution": "Some of these results are doubtful; see the notes after them.", "structure": {"cell": {"a": 7.932, "b": 4.586, "c": 7.981, "beta": 109.39}, "sites": [["Tl", "1a", 0, 0, 0], ["Tl", "1f", 0, 0.5, 0.5], ["In", "1e", 0.5, 0.5, 0], ["Ga", "1g", 0.5, 0, 0.5], ["Br", "2m", 0.2587, 0, 0.745], ["Br", "2n", 0.2636, 0.5, 0.2618]], "relaxed_in": "r²SCAN+rVV10", "starting_structure": "a calculated one from the Alexandria database"}, "values": {"sites": {"Tl1": {"Vzz_1e21_V_per_m2": -1.08, "asymmetry": 0.65}, "Tl2": {"Vzz_1e21_V_per_m2": -1.49, "asymmetry": 0.73}, "In": {"Vzz_1e21_V_per_m2": 0.62, "asymmetry": 0.89, "isotope": "115In", "quadrupole_coupling_size_MHz": 11.6, "highest_NQR_line_MHz": 1.8}, "Ga": {"Vzz_1e21_V_per_m2": 0.22, "asymmetry": 0.21, "isotope": "69Ga", "quadrupole_coupling_size_MHz": 0.89, "highest_NQR_line_MHz": 0.448}, "Br1": {"Vzz_1e21_V_per_m2": 1.34, "asymmetry": 0.11, "Vzz_axis": "along its bonds to Ga and Tl", "isotope": "79Br", "quadrupole_coupling_size_MHz": 9.97, "highest_NQR_line_MHz": 5.0}, "Br2": {"Vzz_1e21_V_per_m2": -1.32, "asymmetry": 0.13, "Vzz_axis": "along its bonds to In and Tl", "isotope": "79Br", "quadrupole_coupling_size_MHz": 9.84, "highest_NQR_line_MHz": 4.93}}}, "ground_state": {"method": "r²SCAN+rVV10", "program": "dft", "energy_above_hull_meV_per_atom": 101, "magnetic_order": "none"}, "notes_on_the_results": {"notes": ["By Löwdin's projections, Br1's p orbital along the axis of Vzz holds 1.77 electrons, and the two across it 1.78 each on average; Br2's p orbital along the axis of Vzz holds 1.78 electrons, and the two across it 1.77 each on average. These counts move charge from anions to cations, so they compare only between sites with like neighbours, and to about 0.03 electron. In our tests an imbalance of under 0.2 electron followed the gradient poorly.", "Where the asymmetry is near 1, Vzz's sign and axis say little."]}, "run_times": {"this_property": ["r²SCAN+rVV10 single point with electric field gradients (8 atoms, 128 k-points): 25 s on 4 vCPUs (Intel Xeon).", "r²SCAN+rVV10 single point (8 atoms, 128 k-points): 36 s on 4 vCPUs (Intel Xeon).", "Together these used 4.1 vCPU-minutes."]}}